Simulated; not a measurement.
{"formula": "Ru2Ge3", "space_group": "P-4c2", "property": "relaxed structure and ground state", "method": {"name": "optB86b-vdW", "program": "VASP 6.6.1", "in_general": "The crystal is relaxed with density functional theory in VASP, a plane-wave PAW code, using optB86b-vdW, a nonlocal van der Waals functional, with spin. DFT starts from a learned potential's guess (PET-MAD or PET-OMat) where that lies near the starting structure, and from the starting structure too where the guess goes far. A few collinear magnetic orders are tried wherever a moment survives, and the relaxation keeps the starting symmetry unless such an order lowers it. All this is at 0 K, for perfectly ordered crystals, without zero-point energy, spin–orbit coupling or a Hubbard U. VASP gives the energies, forces and stresses, and our own optimiser moves the atoms and the cell, with the stress corrected for the finite cutoff."}, "structure": {"cell": {"a": 5.749, "c": 9.303}, "sites": [["Ru", "2a", 0, 0, 0.25], ["Ru", "2d", 0.5, 0.5, 0], ["Ru", "4i", 0, 0.5, 0.1239], ["Ge", "4e", 0.3268, 0.3268, 0.25], ["Ge", "8j", 0.1512, 0.2817, 0.915]], "relaxed_in": "optB86b-vdW", "starting_structure": "a calculated one from the Materials Project", "before_relaxation": {"space_group": "P-4c2", "cell": {"a": 5.739, "c": 9.28}, "sites": [["Ru", "2a", 0, 0, 0.25], ["Ru", "2d", 0.5, 0.5, 0], ["Ru", "4i", 0, 0.5, 0.1235], ["Ge", "4e", 0.3267, 0.3267, 0.25], ["Ge", "8j", 0.1515, 0.2824, 0.9144]]}}, "values": {"volume_Å3_per_atom": 15.37, "density_g_per_cm3": 9.07, "formation_energy_eV_per_atom": -0.334, "band_gap_eV": 0.38, "least_direct_gap_eV": 0.38, "magnetic_order": "none"}, "notes_on_the_results": {"notes": ["Relaxed Ru₂Ge₃: space group P-4c2, 20 atoms in the primitive cell, 15.37 Å³ per atom, 9.07 g/cm³", "Neighbours: Ru1 has 6 Ge (4 at 2.39 and 2 at 2.66 Å) and 4 Ru at 3.10 Å. Ru2 has 8 Ge (4 at 2.49 and 4 at 2.72 Å) and 4 Ru at 3.10 Å. Ru3 has 8 Ge (6 at 2.43 to 2.60 and 2 at 3.11 Å) and 4 Ru at 3.10 Å. Ge1 has 5 Ru (2 at 2.43, 1 at 2.66 and 2 at 2.72 Å) and 3 Ge (1 at 2.82 and 2 at 2.91 Å). Ge2 has 5 Ru (4 at 2.39 to 2.60 and 1 at 3.11 Å) and 4 Ge (1 at 2.91, 2 at 3.04 and 1 at 3.05 Å).", "Formation energy: −0.334 eV per atom, from hcp Ru (space group P6_3/mmc) and Ge (space group Fd-3m).", "Magnetism: no moments survive from a start with parallel spins.", "Band gap (optB86b-vdW): 0.38 eV, direct, at Γ."]}, "run_times": {"this_calculation": ["VASP, optB86b-vdW single point, 2 runs (20 atoms): 2.4 min (16 k-points, spin-polarised, light settings) and 2.7 min (64 k-points) on 32 vCPUs (AMD EPYC).", "The learned potential PET-OMat, finite-difference Hessian to precondition DFT's relaxation (20 atoms): 10 s on 4 vCPUs (AMD EPYC).", "VASP, optB86b-vdW relaxation (20 atoms, 36 k-points, 4 steps): 7.2 min on 32 vCPUs (Intel Xeon).", "VASP, optB86b-vdW single point with band energies (20 atoms, 64 k-points, bands at 75 k-points): 6.7 min on 32 vCPUs (AMD EPYC).", "Together these used 10 vCPU-hours."]}}